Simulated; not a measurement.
{"property": "XPS core-level shifts at a defect", "host": "zinc-blende GaAs", "formula": "GaAs", "space_group": "F-43m", "defect": "N on a site of As", "symbol": "N_As(0)", "charge": 0, "series": ["Core-level shifts of the host's atoms around a guest on a site of As in zinc-blende GaAs"], "method": "Every value is calculated by DFT, and not measured, in the plane-wave PAW program VASP 6.6.1. The cell has 216 sites, on a lattice from r²SCAN in our DFT code, with one mean-value k-point, a cutoff of 410 eV, a finer grid for the density than usual and the PAW files As_GW, Ga_GW and N. The Ga that gets a hole has Ga_d_GW instead, whose d shell is in the valence, both with the hole and without, but not in the relaxation or the table of atoms. The start is the lowest state of this charge in an earlier search of many sites, shapes and spins, in r²SCAN and HSE06. Its relaxation is in the meta-GGA r²SCAN, as a closed shell. That state's bonds, charges and core levels are used to choose at most three atoms, within 5.5 Å of the defect. On that structure, r²SCAN, the screened hybrid HSE06 and the GGA PBEsol give each one's binding energy as the difference of two total energies (ΔSCF), without and with a whole core hole. Its electron leaves the cell, the valence electrons relax, and the atoms and the other core electrons are held. The hole has no spin, and there is no spin–orbit coupling. Such an energy holds a constant of the PAW file, so only its shift is given, from a reference in the same supercell. Our own code aligns each cell with the perfect one by its far atoms' core levels, and takes out the potential of a charged defect's images, as Kumagai and Oba's point charges (Phys. Rev. B 89, 195205) in the crystal's calculated static permittivity. Bader charges are from critic2, with the smooth valence density summed in the whole density's basins, so they can differ from all-electron ones. The warm-ups start from neutral atoms' density, which in a charged cell draws a harmless warning from VASP's mixer (BRMIX).", "definitions": "A positive shift is to a higher binding energy. It's that between two peaks of one sample, with one Fermi level, in the limit of few defects. A defect that moves the Fermi level also moves all the peaks together, which isn't counted. A charged defect's own potential is counted, with no screening by free carriers or by a nearby defect of the other sign. The initial-state part is from the Kohn–Sham core level in the ground state, and the screening part is the rest, which is negative where the electrons screen the hole better than at the reference. The final state is the one that an SCF with a closed shell reached, and there are no satellites, widths or intensities. Few atoms lie beside a dilute defect, so a shift doesn't show that its peak could be seen. A small v is a vacancy.", "lab_check": "This method missed its lab check, whose mark was a mean miss of 25%. On 36 shifts of a host's atom with one or two known bonds changed, r²SCAN's mean miss was 0.63 eV, or 56% of the measured shifts' mean size (59% in HSE06 and 52% in PBEsol). Of the 34 that were measured at 0.3 eV or more, it gave 33 the right sign and 1 almost no shift, but it gave the smaller shift of Si–H in silicon the wrong sign. All are lines of O, C, Si, Ge or As, so no metal's line was checked, and none was measured at a lone defect in a bulk crystal. They are of the same bond at a surface, at an interface or in a film, where its strain, screening and charge differ. Our shift was too large in 13 of the 14 where our defect was charged (mostly O–H), and too small in 15 of the 22 where it was neutral. On 6 shifts between two forms of a guest, mostly in heavily doped or implanted samples, r²SCAN's mean miss was 2.55 eV (89%), with every sign right. Most of that miss is from two shifts in SiO₂ between forms of opposite charge, which it made about 2.5 times too large.", "known_error": "In our tests in r²SCAN, a cell about twice as large moved 35 shifts at 16 charged defects by a mean 0.02 eV (1.5% of their mean size) and at most 0.08, and 12 shifts at 6 neutral ones by a mean 0.04 eV (6%) and at most 0.15, at a deep defect in silicon. A cutoff of 600 eV with harder PAW files for the light elements moved 20 shifts by a mean 0.01 eV (0.7%). Like atoms' core levels in the perfect cells differ by up to 0.04 eV, and mostly by under 0.01, so a shift of under 0.1 eV means little. Searching 61 defects again, with three times the random moves, found a lower state at 7 of their 183 stable charges (4%).", "notes": ["N's own line isn't given, as this defect is the reference for N's other forms in this crystal.", "With one k-point, atoms that should be alike beside a deep defect in silicon can differ in their places and shifts, and the most shifted of them is the one given. This host's narrow gap probably gives it the same error.", "This PAW file for As freezes the shallow 3d shell that holds the hole, which can put its shifts off, above all beside O or F. "], "lines": [{"line": "Ga 2p", "atom": "Ga2", "which": "the Ga whose bonds the defect changes most, or one of several such, which is on or near a site of its own, 2.1 Å from the nearest part of the defect", "neighbours_in_r²SCAN": "1 N at 2.07 Å and 3 As at 2.50 to 2.51 Å", "Bader_charge_in_r²SCAN_e": 0.87, "against": "the line of Ga in the perfect crystal", "shift_eV": {"r²SCAN": 0.29, "HSE06": 0.31, "PBEsol": 0.25}, "agreement_between_methods": "The three methods agree on the sign. They span 0.06 eV, or 21% of their mean size.", "parts_in_r²SCAN_eV": {"initial_state": 0.16, "screening": 0.13}, "alignment_and_images_included_in_r²SCAN_eV": -0.04, "reference_sites_in_r²SCAN": [{"neighbours": "4 As at 2.45 Å", "Bader_charge_e": 0.67}]}, {"line": "As 3d", "atom": "As8", "which": "of the As at and around the defect, the one with the largest initial-state shift, which is on or near a site of its own, 3.9 Å from the nearest part of the defect", "neighbours_in_r²SCAN": "4 Ga at 2.45 to 2.50 Å", "Bader_charge_in_r²SCAN_e": -0.67, "against": "the line of As in the perfect crystal", "shift_eV": {"r²SCAN": -0.02, "HSE06": -0.02, "PBEsol": -0.02}, "agreement_between_methods": "The three methods agree that it's within 0.1 eV of zero. They span 0.00 eV.", "parts_in_r²SCAN_eV": {"initial_state": 0.0, "screening": -0.02}, "alignment_and_images_included_in_r²SCAN_eV": -0.04, "reference_sites_in_r²SCAN": [{"neighbours": "4 Ga at 2.45 Å", "Bader_charge_e": -0.67}]}], "structure_in_r²SCAN": {"shape": "One N lies on a 4-fold site of As, with 4 Ga at 2.07 Å.", "largest_force_eV_per_Å": 0.02, "triplet_above_the_closed_shell_at_this_structure_and_k_point_eV": 1.39, "primitive_cell_Å": ["2.8340 -2.8341 0.0000", "-2.8340 0.0000 -2.8340", "2.8340 2.8341 0.0000"], "supercell_matrix": [[3, 6, 3], [3, 0, 3], [3, 0, -3]], "nearest_image_Å": 17}, "run_times": ["r²SCAN relaxation in VASP, with core levels and a triplet's single point (216 atoms): 2,160 s on 16 vCPUs (AMD EPYC).", "r²SCAN relaxation of the perfect cell in VASP, with core levels (216 atoms): 655 s on 16 vCPUs (AMD EPYC).", "r²SCAN single point in VASP, and its Bader charges in critic2, 2 runs (216 atoms): 976 to 1,237 s each on 16 vCPUs (AMD EPYC, Intel Xeon).", "r²SCAN single points without a core hole and with each, in VASP, from a semilocal warm-up, 4 runs (216 atoms): 730 to 1,698 s each on 16 vCPUs (AMD EPYC, Intel Xeon).", "HSE06 single point without a core hole, in VASP, from a semilocal warm-up, 4 runs (216 atoms): 1,531 to 3,233 s each on 16 vCPUs (AMD EPYC).", "HSE06 single point with a core hole, in VASP, from a semilocal warm-up, 4 runs (216 atoms): 1,613 to 2,516 s each on 16 vCPUs (AMD EPYC, Intel Xeon).", "PBEsol single points without a core hole and with each, in VASP, from a semilocal warm-up, 4 runs (216 atoms): 564 to 780 s each on 16 vCPUs (AMD EPYC, Intel Xeon).", "PBEsol single point without a core hole, in VASP, from a semilocal warm-up (216 atoms): 140 s on 16 vCPUs (Intel Xeon)."]}